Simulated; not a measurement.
{"formula": "(NH4)2MoCl6", "space_group": "C2/m", "property": "electric field gradients and quadrupole couplings", "method": {"name": "r²SCAN+U+rVV10 (U = 2.7 eV on Mo)", "program": "dft", "known_error": "In our tests on 74 crystals, none a known magnet or with a U, 83 quadrupole couplings lay typically 10% from the measured ones, but small ones can be far off, and in four salts with nearly degenerate d orbitals Fe's Mössbauer splittings were mostly 1.6 to 3 times too large."}, "notes": ["The gradients are for atoms at rest. Vzz is the tensor's principal value of largest size. A coupling is the size of eQVzz/h, for the isotope's tabulated quadrupole moment Q (Stone, IAEA, INDC(NDS)-0833, 2021). A site's number counts its element's sites in the structure's order.", "The gradients are those of the magnetic state, whose order, uneven filling of the orbitals or slight distortion can give a site a gradient or an asymmetry that the structure's symmetry forbids. Where it makes a site's atoms differ, the largest is given. An NQR line leaves out the hyperfine field of that order, which would split it.", "Our tests had no ²H, and no ¹⁴N in a molecule. Where water or a CH₃, NH₃ or NH₄ group turns, a measured coupling is an average, and can be far smaller.", "The remaining notes are on the crystal's structure and ground state.", "r²SCAN+U+rVV10 can choose the wrong magnetic order, or give one to a crystal that really has none.", "With a U, an order of the d orbitals can distort a crystal far more than it really does."], "caution": "The crystal's structure or ground state is in some doubt; see the notes after the results.", "values": {"sites": {"N": {"Vzz_1e21_V_per_m2": -0.25, "asymmetry": 0.69, "isotope": "14N", "quadrupole_coupling_size_MHz": 0.124, "highest_NQR_line_MHz": 0.114}, "H1": {"Vzz_1e21_V_per_m2": 2.9, "asymmetry": 0.0, "isotope": "2H", "quadrupole_coupling_size_MHz": 0.2, "highest_NQR_line_MHz": 0.15}, "H2": {"Vzz_1e21_V_per_m2": 3.15, "asymmetry": 0.0, "isotope": "2H", "quadrupole_coupling_size_MHz": 0.218, "highest_NQR_line_MHz": 0.163}, "H3": {"Vzz_1e21_V_per_m2": 3.1, "asymmetry": 0.01, "isotope": "2H", "quadrupole_coupling_size_MHz": 0.214, "highest_NQR_line_MHz": 0.161}, "Mo": {"Vzz_1e21_V_per_m2": -13.7, "asymmetry": 0.01, "isotope": "95Mo", "quadrupole_coupling_size_MHz": 7.3, "highest_NQR_line_MHz": 2.19}, "Cl1": {"Vzz_1e21_V_per_m2": 11.5, "asymmetry": 0.11, "Vzz_axis": "towards a neighbouring Mo", "isotope": "35Cl", "quadrupole_coupling_size_MHz": 22.8, "highest_NQR_line_MHz": 11.4}, "Cl2": {"Vzz_1e21_V_per_m2": 10.5, "asymmetry": 0.56, "Vzz_axis": "towards a neighbouring Mo", "isotope": "35Cl", "quadrupole_coupling_size_MHz": 20.7, "highest_NQR_line_MHz": 10.9}}}, "structure": {"cell": {"a": 12.286, "b": 6.831, "c": 6.82, "beta": 123.71}, "sites": [["N", "4i", 0.2473, 0, 0.7463], ["H", "4i", 0.2649, 0, 0.6151], ["H", "4i", 0.3337, 0, 0.9089], ["H", "8j", 0.1949, 0.1228, 0.7305], ["Mo", "2a", 0, 0, 0], ["Cl", "4i", 0.2384, 0, 0.2501], ["Cl", "8j", 0.0055, 0.2463, 0.7597]], "relaxed_in": "r²SCAN+U+rVV10 (U = 2.7 eV on Mo)", "starting_structure": "a calculated one, made by putting other elements into a structure from the Materials Project or the Crystallography Open Database and relaxing it with the learned potential PET-OMat"}, "ground_state": {"method": "r²SCAN+U+rVV10", "program": "dft", "energy_above_hull_meV_per_atom": 0, "magnetic_order": "antiferromagnetic"}, "notes_on_the_results": {"notes": ["By Löwdin's projections, Cl1's p orbital along the axis of Vzz holds 1.70 electrons, and the two across it 1.92 each on average; Cl2's p orbital along the axis of Vzz holds 1.69 electrons, and the two across it 1.89 each on average. These counts move charge from anions to cations, so they compare only between sites with like neighbours, and to about 0.03 electron. In our tests such counts followed large changes of a gradient, but not always those of about 10%.", "The remaining notes are on the crystal's structure and ground state.", "The crystal's relaxation began in space group Fm-3m with 17 atoms in the primitive cell, and didn't keep that symmetry.", "The electrons with a U may settle in several states, and this is the lowest that a search found in this cell.", "The gap in r²SCAN+U+rVV10 may be too narrow, but a U on Mo or W can also open a gap in a crystal that is really a metal."]}, "run_times": {"this_property": ["r²SCAN+U+rVV10 single point with electric field gradients (34 atoms, 90 k-points, spin-polarised): 28 s on 16 vCPUs (Intel Xeon).", "r²SCAN+U+rVV10 single point (34 atoms, 90 k-points, spin-polarised): 31 s on 16 vCPUs (Intel Xeon).", "Together these used 16 vCPU-minutes."]}}